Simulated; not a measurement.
{"formula": "NaTl2F3", "space_group": "Immm", "property": "effective masses", "method": {"name": "r²SCAN+rVV10 without spin–orbit coupling or phonons, as the bare bands' conductivity masses, averaged over each edge's carriers at 300 K", "program": "The DFT code and BoltzTraP2 26.3.1", "known_error": "Without spin–orbit coupling, masses in compounds of Tl, Pb, Bi, Po or At can be far off, and in our tests on two lead chalcogenides were about four times the measured ones or more."}, "notes": ["The layers lie in the ab plane.", "A carrier's mass is the harmonic mean over directions.", "The distance to the next band is the least at one k-point, among the states within 0.1 eV of the edge.", "Spin–orbit coupling on its heavy atoms can change the masses markedly.", "Coordinates of k are in the reciprocal axes of the conventional cell.", "The remaining notes are on the crystal's structure and ground state.", "Without spin–orbit coupling, the gap in r²SCAN+rVV10 of a halide of Tl or Pb is typically about 10% too narrow.", "With spin–orbit coupling a gap in r²SCAN+rVV10 is usually too narrow, so it needn't be nearer the real one than the gap without."], "values": {"electron_mass_mₑ": 0.33, "electron_masses_by_direction_mₑ": {"along a": 0.15, "along b": 0.56, "along c": 2.2}, "electron_mass_within_layers_mₑ": 0.23, "electron_density_of_states_mass_mₑ": 0.93, "effective_density_of_conduction_states_at_300_K_per_cm3": 2.2e+19, "conduction_bottom_at": "zone-boundary point k = (0.5, 0.5, 0)", "distance_to_the_next_conduction_band_eV": 0.71, "hole_mass_mₑ": 0.59, "hole_masses_by_direction_mₑ": {"along a": 0.34, "along b": 0.49, "along c": 25}, "hole_mass_within_layers_mₑ": 0.4, "hole_density_of_states_mass_mₑ": 1.9, "effective_density_of_valence_states_at_300_K_per_cm3": 6.7e+19, "valence_top_at": "zone-boundary point k = (0.5, 0.5, 0.5)", "distance_to_the_next_valence_band_eV": 0.12}, "structure": {"cell": {"a": 3.451, "b": 5.008, "c": 12.252}, "sites": [["Na", "2a", 0, 0, 0], ["Tl", "4i", 0, 0, 0.3356], ["F", "2d", 0.5, 0, 0.5], ["F", "4j", 0.5, 0, 0.119]], "relaxed_in": "r²SCAN+rVV10", "starting_structure": "a calculated one from the Alexandria database"}, "ground_state": {"method": "r²SCAN+rVV10", "program": "dft", "energy_above_hull_meV_per_atom": 62, "magnetic_order": "none"}, "notes_on_the_results": {"notes": ["The valence band comes within 0.02 eV of its top at the zone-boundary point k = (0.5, 0.5, 0) too."]}, "run_times": {"this_property": ["r²SCAN+rVV10 single point with band energies, 3 runs (6 atoms, 96 k-points): from 9 s (bands at 63 k-points) to 20 s (bands at 192 k-points) on 4 vCPUs (Intel Xeon), summing to 41 s.", "r²SCAN+rVV10 single point with band energies, 3 runs (6 atoms, 96 k-points): from 8 s to 10 s (both of those: bands at 320 k-points) on 16 vCPUs (Intel Xeon), summing to 27 s.", "BoltzTraP2, band interpolation and Boltzmann transport (6 atoms, 3 bands, 576 irreducible k-points): 36 s on 4 vCPUs (AMD EPYC).", "Together these used 12 vCPU-minutes."]}}